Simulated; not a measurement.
{"formula": "Y3AlSi3", "space_group": "Cmcm", "property": "band gap", "method": {"name": "HSE06, without phonons or spin–orbit coupling", "program": "dft", "known_error": "In our tests HSE06 closed several narrow gaps, of up to 0.3 eV, and an optical one of 0.75 eV. A zero can also be false where the real crystal has a lower symmetry."}, "values": {"band_gap_eV": 0.0}, "structure": {"cell": {"a": 4.123, "b": 10.492, "c": 13.435}, "sites": [["Y", "4c", 0, 0.0075, 0.25], ["Y", "8f", 0, 0.2971, 0.101], ["Al", "4a", 0, 0, 0], ["Si", "4c", 0, 0.724, 0.25], ["Si", "8f", 0, 0.4124, 0.6036]], "relaxed_in": "r²SCAN", "starting_structure": "a guess, made by putting other elements into another crystal's structure, and relaxing or resizing it with learned potentials"}, "ground_state": {"method": "r²SCAN", "program": "dft", "energy_above_hull_meV_per_atom": 0, "band_gap_eV": 0.0, "magnetic_order": "none"}, "run_times": {"this_property": ["HSE06 single point with band energies (14 atoms, 54 k-points, bands at 10 k-points): 27 s on 16 vCPUs (AMD EPYC)."]}}